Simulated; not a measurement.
{"formula": "Ag2CdSiTe4", "space_group": "I-42m", "property": "vacancy", "of": {"defect": "Cd vacancy", "ends_as": "Ag on Cd's site, 4.5 Å from a vacancy of Ag", "charge": 0}, "method": {"name": "r²SCAN+rVV10 supercell, relaxed in a fixed cell", "program": "dft", "known_error": "In 25 pure metals the vacancy's energy was 0.3 eV from the measured one on average and up to 1.1 eV off, and five vacancies other than O's in compounds with a gap were 0.2 to 1.1 eV too low; no alloy or metallic compound was checked, and of magnetic compounds only two oxides, whose O vacancies were 0.3 and 0.9 eV too high."}, "notes": ["It is in a supercell of 64 atoms that repeats every 12.5 Å.", "In the compound the chemical potential of Cd is at most its element's, and wherever it is lower, the vacancy costs less by as much.", "This functional tends to spread holes that may really be localised, with a distortion and a deep level, and no starting structure was made to localise a single one.", "Only the neutral defect was calculated, though in a crystal with a gap a charged one may cost less.", "The values leave out spin–orbit coupling.", "The remaining notes are on the crystal's structure and ground state.", "r²SCAN+rVV10 puts Cu's and Ag's filled d levels too high, so such a compound's gap is typically 0.6 to 1.1 eV too narrow, and can close.", "With spin–orbit coupling a gap in r²SCAN+rVV10 is usually too narrow, so it needn't be nearer the real one than the gap without."], "caution": "Some of these results are doubtful; see the notes after them.", "structure": {"cell": {"a": 6.269, "c": 12.613}, "sites": [["Ag", "4d", 0, 0.5, 0.25], ["Cd", "2a", 0, 0, 0], ["Si", "2b", 0, 0, 0.5], ["Te", "8i", 0.2276, 0.2276, 0.3785]], "relaxed_in": "r²SCAN+rVV10", "starting_structure": "a calculated one, made by putting other elements into a structure from the Materials Project or the Crystallography Open Database and relaxing it with the learned potential PET-OMat"}, "values": {"formation_energy_with_its_atom_put_in_its_element_eV": 1.28, "the_same_with_no_atom_moved_eV": 2.16, "element_as": "hcp Cd (space group P6_3/mmc)", "change_of_net_moment_muB": 0.0}, "ground_state": {"method": "r²SCAN+rVV10", "program": "dft", "energy_above_hull_meV_per_atom": 13, "magnetic_order": "none"}, "notes_on_the_results": {"notes": ["Relaxing moves the nearest atoms: 4 Te by between 0.15 Å inwards and 0.15 Å outwards. One Ag atom moves into the empty site and leaves its own, so the defect is an antisite, 4.5 Å from a vacancy of Ag. The distances that shorten by 0.4 Å or more, to under 3.6 Å, are 1 Ag–Te from 6.95 to 2.82 Å, 1 Ag–Te from 5.19 to 2.83 Å and 1 Ag–Te from 5.38 to 2.85 Å.", "The crystal's gap in r²SCAN+rVV10 is 0.66 eV, and the vacancy leaves 2.0 holes in the valence band or near it. Electrons or holes crowd the band of so small a cell, and an estimate of that, 0.28 eV, has been taken off the energy. Even so, the vacancy's energy can lie 0.5 eV from a lone one's.", "A learned potential (PET-OMat) gave DFT its first guess, and found no other low minimum by pushing the atoms around this vacancy. Two further starting structures for DFT had a new bond between two of the vacancy's anions. Those gave no clearly lower form. The potential also relaxed nearby atoms of other elements into the empty site. Only its lowest result was a further starting structure for DFT, with one Ag moved in from 4.4 Å away. That led to the lowest form. No run began with a new bond between the anions around the site that the Ag left, which might lower the form with the moved Ag. A form with the site still empty could persist behind a barrier, which wasn't calculated. Such a search can miss a still lower form. Also relaxed: the same site from its first guess, 0.39 eV higher (its largest move is Te's 0.31 Å)."]}, "run_times": {"this_property": ["The learned potential PET-OMat, relaxations of a supercell with a vacancy (63 atoms, 1 defect position): 30 s on 16 vCPUs (AMD EPYC).", "r²SCAN+rVV10 relaxation in a fixed cell, 4 runs (63 atoms, 9 k-points): from 45 s (4 steps) to 1.9 min (9 steps) on 16 vCPUs (AMD EPYC), summing to 4.7 min.", "r²SCAN+rVV10 single point, 10 runs (63 atoms): from 28 s (9 k-points) to 87 s (9 k-points, spin-polarised) on 16 vCPUs (AMD EPYC), summing to 9.7 min.", "r²SCAN+rVV10 single point (8 atoms, 72 k-points): 9 s on 4 vCPUs (AMD EPYC).", "r²SCAN+rVV10 relaxation in a fixed cell, 2 runs (9 k-points, 5 steps): 92 s (63 atoms) and 1.7 min (64 atoms) on 16 vCPUs (Intel Xeon).", "r²SCAN+rVV10 single point, 5 runs (63 atoms): from 2.8 min to 4.1 min (both of those: 9 k-points, spin-polarised) on 16 vCPUs (Intel Xeon), summing to 17 min.", "Together these used 9.4 vCPU-hours.", "Its runs, timed or not, include those on the perfect crystal, but not any shared ones behind its element's energy.", "Besides those, the learned potential PET-OMat, relaxations with an atom of another element moved into the empty site: 6 min on 16 vCPUs (AMD EPYC), for 64 vacancies at once."]}}